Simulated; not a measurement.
{"formula": "PdSn4", "space_group": "Ccce", "property": "phonon spectrum", "method": {"name": "harmonic phonons by finite displacements in r²SCAN", "program": "The DFT code for the forces and phonopy 4.13 for the interpolation, with our own scripts for the force constants and sums", "known_error": "In our tests on crystals that r²SCAN makes metals without moments, the entropy at 298 K was typically 2% from the measured one and at worst 13% too low (13 crystals), the highest optical frequency at Γ, without any longitudinal shift, typically 4% and at worst 14% (14), and the zone's boundary wasn't tested."}, "notes": ["The force constants are from frozen waves at 6 distinct wavevectors, on a superlattice that is at least 12 Å across.", "The electrons are smeared by 0.15 eV, which weakens any anomaly that comes from the Fermi surface.", "The sums over the modes are given whether or not the crystal survives to each temperature, and leave out anharmonicity, thermal expansion and the electrons' part.", "The k-points can move a metal's low modes far: in our tests a denser mesh raised one by half in one metal, and made a large imaginary one real in another.", "An instability that the Fermi surface causes between the calculated wavevectors could be missed, as could a weak one to a uniform strain.", "The Debye temperature is that of a Debye spectrum with the same mean frequency, and can lie far from the usual one, which rests on the sound waves.", "The dispersion's lines are in the reciprocal axes of the conventional cell, and run from Γ up to the wave that doubles the primitive cell. A point with * is interpolated, which is least sure for the lowest branches, and can make a real mode imaginary.", "Wavevectors q are in the reciprocal axes of the conventional cell. After ≡ comes the shortest equivalent one.", "The values leave out spin–orbit coupling.", "The remaining notes are on the crystal's structure and ground state.", "r²SCAN puts grey tin, the reference for Sn, about 0.1 eV per atom too far below white tin, the metal (against the real difference in Mehl et al., arXiv:2010.07168). So a metal's formation energy can be about 0.1 eV too high for each Sn atom, as our fit to measured intermetallics also finds, with a wide scatter. That changes its energy above the hull only where elemental Sn is a competing phase."], "structure": {"origin_choice": 2, "cell": {"a": 6.478, "b": 11.571, "c": 6.441}, "sites": [["Pd", "4a", 0, 0.25, 0.25], ["Sn", "16i", 0.1708, 0.1243, 0.5807]], "relaxed_in": "r²SCAN", "starting_structure": "a measured one from the Crystallography Open Database"}, "values": {"has_imaginary_modes": false, "highest_frequency_cm-1": 157, "optical_frequencies_at_gamma_cm-1": [41, 59, 60, 65, 70, 73, 74, 76, 77, 83, 85, 89, 90, 90, 92, 111, 114, 127, 131, 131, 135, 137, 145, 148, 151, 154, 157], "frequencies_at_zone_boundary_cm-1": {"q = (1, 0, 0) ≡ (0, 1, 0)": [27, 29, 44, 56, 62, 63, 63, 68, 72, 77, 78, 78, 82, 85, 87, 91, 98, 117, 119, 120, 120, 123, 127, 135, 145, 148, 148, 148, 151, 154], "q = (0, 0, 1/2)": [38, 38, 45, 45, 66, 66, 67, 67, 78, 78, 79, 79, 89, 89, 94, 94, 97, 97, 110, 110, 114, 114, 135, 135, 140, 140, 153, 153, 156, 156], "q = (1/2, 1/2, 0)": [43, 43, 48, 48, 61, 61, 66, 66, 74, 74, 83, 83, 89, 89, 96, 96, 108, 108, 111, 111, 118, 118, 131, 131, 138, 138, 152, 152, 156, 156], "q = (1, 0, 1/2) ≡ (0, 1, 1/2)": [43, 43, 49, 49, 63, 63, 65, 65, 73, 73, 83, 83, 91, 91, 99, 99, 105, 105, 115, 115, 125, 125, 126, 126, 143, 143, 153, 153, 153, 153], "q = (1/2, 1/2, 1/2)": [48, 48, 53, 53, 59, 59, 60, 60, 75, 75, 81, 81, 92, 92, 98, 98, 109, 109, 113, 113, 118, 118, 135, 135, 139, 139, 153, 153, 155, 155]}, "dispersion_cm-1": {"(ζ, 0, 0)": {"ζ = 0": [0, 0, 0, 41, 59, 60, 65, 70, 73, 74, 76, 77, 83, 85, 89, 90, 91, 92, 111, 114, 127, 131, 131, 135, 137, 145, 148, 151, 154, 157], "ζ = 1/2*": [40, 45, 47, 51, 60, 62, 66, 69, 70, 74, 78, 88, 88, 91, 92, 96, 107, 110, 111, 114, 118, 119, 127, 133, 136, 139, 151, 154, 155, 156], "ζ = 1": [27, 29, 44, 56, 62, 63, 63, 68, 72, 77, 78, 78, 82, 85, 87, 91, 98, 117, 119, 120, 120, 123, 127, 135, 145, 148, 148, 148, 151, 154]}, "(0, ζ, 0)": {"ζ = 0": [0, 0, 0, 41, 59, 60, 65, 70, 73, 74, 76, 77, 83, 85, 89, 90, 91, 92, 111, 114, 127, 131, 131, 135, 137, 145, 148, 151, 154, 157], "ζ = 1/2*": [19, 21, 42, 44, 46, 65, 68, 72, 74, 76, 77, 77, 78, 84, 87, 92, 93, 103, 114, 117, 125, 127, 129, 137, 141, 146, 149, 150, 153, 154], "ζ = 1": [27, 29, 44, 56, 62, 63, 63, 68, 72, 77, 78, 78, 82, 85, 87, 91, 98, 117, 119, 120, 120, 123, 127, 135, 145, 148, 148, 148, 151, 154]}, "(0, 0, ζ)": {"ζ = 0": [0, 0, 0, 41, 59, 60, 65, 70, 73, 74, 76, 77, 83, 85, 89, 90, 91, 92, 111, 114, 127, 131, 131, 135, 137, 145, 148, 151, 154, 157], "ζ = 1/4*": [21, 27, 44, 46, 52, 62, 67, 69, 70, 75, 81, 81, 89, 89, 90, 92, 94, 95, 104, 110, 122, 126, 131, 138, 138, 141, 150, 153, 154, 157], "ζ = 1/2": [38, 38, 45, 45, 66, 66, 67, 67, 78, 78, 79, 79, 89, 89, 94, 94, 97, 97, 110, 110, 114, 114, 135, 135, 140, 140, 153, 153, 156, 156]}}, "density_of_states": {"bin_width_cm-1": 10, "percent_of_modes": [0, 0, 1, 2, 7, 6, 10, 10, 8, 10, 6, 9, 6, 9, 4, 13]}, "mean_frequency_cm-1": 98, "mean_frequency_by_element_cm-1": {"Pd": 119, "Sn": 93}, "debye_temperature_of_the_mean_frequency_K": 188, "widest_gap_cm-1": 0, "zero_point_energy_meV_per_atom": 18.2, "vibrational_free_energy_meV_per_atom": {"50 K": 17, "100 K": 9, "200 K": -21, "298 K": -63, "600 K": -237, "1000 K": -528}, "vibrational_entropy_J_per_K_mol_atoms": {"50 K": 8.3, "100 K": 20.6, "200 K": 36.3, "298 K": 45.9, "600 K": 63.2, "1000 K": 75.9}, "isochoric_heat_capacity_J_per_K_mol_atoms": {"50 K": 13.7, "100 K": 20.9, "200 K": 23.8, "298 K": 24.4, "600 K": 24.8, "1000 K": 24.9}, "isochoric_specific_heat_at_298_K_J_per_g_K": 0.21, "mean_on_site_force_constant_N_per_m": {"Pd": 98, "Sn": 68}, "rms_displacement_along_one_axis_at_298_K_Å": {"Pd": 0.099, "Sn": 0.113}, "rms_displacement_along_one_axis_at_0_K_Å": {"Pd": 0.04, "Sn": 0.043}, "rms_displacement_by_axis_at_298_K_Å": {"Pd": {"a": 0.094, "b": 0.108, "c": 0.095}, "Sn": {"a": 0.111, "b": 0.113, "c": 0.114}}}, "measured": ["Measured: Debye temperature 230 K (orthorhombic PtSn4-type, single crystal, calorimetric, relaxation calorimetry).", "Measured: Debye temperature 206 K (orthorhombic Ccca, single crystal, calorimetric, low-temperature specific heat)."], "ground_state": {"method": "r²SCAN", "program": "dft", "energy_above_hull_meV_per_atom": 55, "magnetic_order": "none"}, "notes_on_the_results": {"notes": ["The zone's boundary is listed only where a wave doubles the cell. The softest mode there has 85% of its kinetic energy on Sn and 15% on Pd, and moves the atoms mostly along c. Sn moves furthest.", "The spectrum has no gap wider than 6 cm⁻¹."]}, "run_times": {"this_property": ["r²SCAN single point, 37 runs: from 14 s (10 atoms, 480 k-points) to 1.9 min (20 atoms, 240 k-points) on 16 vCPUs (AMD EPYC), summing to 49 min.", "phonopy, phonon spectrum and thermal properties from given force constants (10 atoms): 2 s on 4 vCPUs (AMD EPYC).", "phonopy, phonon density of states from given force constants (10 atoms): 2 s on 4 vCPUs (AMD EPYC).", "phonopy, phonon dispersion from given force constants (10 atoms): 2 s on 4 vCPUs (AMD EPYC).", "Together these used 13 vCPU-hours."]}}